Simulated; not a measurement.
{"formula": "Ge4SeS3", "space_group": "Pm", "property": "large polarons", "method": {"name": "r²SCAN+rVV10, by Fröhlich's model and Feynman's solution of it, from the band masses, the Born charges and the vibrations at Γ, with the response to a field in r²SCAN", "program": "dft", "known_error": "In our tests on six simple semiconductors and halides, the electrons' coupling lay within 20% of the value that follows from measurements in five (listed by Devreese, arXiv:cond-mat/0004497) and was half of it in CuCl (whose measured phonon we took from memory), and holes, edges of d or f bands and compounds of Pb, Bi or Po weren't tested."}, "notes": ["Spin–orbit coupling is left out. Where an edge is made of the levels of Se, other than s levels, it can change that carrier's mass severalfold, and the other values change with the mass.", "Masses are in electron masses, at the polar phonons' energy from each band edge, and α is the Fröhlich coupling. The model leaves out short-range forces, which can trap a carrier whatever its α.", "Here k is in the reciprocal vectors of the cell that is given."], "caution": "Some of these results are doubtful; see the notes after them.", "structure": {"cell": {"a": 4.626, "b": 3.655, "c": 10.96, "beta": 90.07}, "sites": [["Ge", "1a", 0, 0, 0], ["Ge", "1a", 0.4955, 0, 0.3824], ["Ge", "1b", -0.0785, 0.5, 0.4843], ["Ge", "1b", 0.4126, 0.5, 0.8984], ["Se", "1a", 0.7201, 0, 0.8028], ["S", "1a", 0.2169, 0, 0.5641], ["S", "1b", 0.1998, 0.5, 0.3031], ["S", "1b", 0.6994, 0.5, 0.0768]], "relaxed_in": "r²SCAN+rVV10", "starting_structure": "a calculated one from the Open Quantum Materials Database"}, "values": {"electron_frohlich_coupling": null, "electron_polaron_binding_meV": null, "electron_polaron_mass_m_e": null, "hole_frohlich_coupling": null, "hole_polaron_binding_meV": null, "hole_polaron_mass_m_e": null, "mean_longitudinal_polar_phonon_meV": null}, "ground_state": {"method": "r²SCAN+rVV10", "program": "dft", "energy_above_hull_meV_per_atom": 74, "magnetic_order": "none"}, "notes_on_the_results": {"notes": ["A vibration at Γ is imaginary, at 26i cm⁻¹, so the crystal would distort. That vibration's kinetic energy is 61% Ge, 24% S and 14% Se.", "ε∞ is 12.35. What follows is for the undistorted crystal, and leaves out any vibration that stays imaginary with the long wave's own field. By the others, 1/ε∞ − 1/ε₀, as a mean over directions, is 0.0314. The longitudinal polar modes that screen most lie between 24 and 39 meV. Of all this, only ε∞ counts as a value.", "Electrons, at a point near k = (0.46, 0, 0.05): the conductivity mass is 0.31, and α uses ⟨√m⟩² = 0.38. Summed over the polar modes, α is 0.41, and with a mean phonon of 30 meV the length √(ħ/2mω) is 18.2 Å. The polaron is bound by 12.5 meV, and its mass is 0.34. With the band's anisotropy, the coupling is taken to add to the polaron's mass as α = 0.53 would in a round band. By direction and band, the masses run from about 0.18 to 2.1 or more, so one mass stands for them only roughly. At 0.27 Å⁻¹ from this edge the band is still within 0.03 eV of it, where even the heaviest fitted mass would put it 0.13 eV away. So these carriers are heavier along that way than the model takes them to be, and their values are rough. Another valley at a point near k = (0, 0.25, 0), 0.11 eV further from the gap, is left out. None of these numbers for the electrons counts as a value, since the crystal would distort.", "Holes, at a point near k = (0.41, 0, 0.1): the conductivity mass is 0.31, and α uses ⟨√m⟩² = 0.39. Summed over the polar modes, α is 0.42, and with a mean phonon of 30 meV the length √(ħ/2mω) is 18.0 Å. The polaron is bound by 12.8 meV, and its mass is 0.34. With the band's anisotropy, the coupling is taken to add to the polaron's mass as α = 0.55 would in a round band. By direction and band, the masses run from about 0.17 to 2.3 or more, so one mass stands for them only roughly. Another valley at a point near k = (0, 0.21, 0), 0.08 eV further from the gap, is left out. None of these numbers for the holes counts as a value, since the crystal would distort.", "With so narrow a calculated gap, ε∞ and a light band's mass can be far off, and the polarons' values with them.", "The remaining notes are on the crystal's structure and ground state.", "The crystal's relaxation moved far from the starting structure.", "At its size, the gap in r²SCAN+rVV10 is typically 20 to 40% too narrow, by our tests, and can be under half the real one."]}, "run_times": {"this_property": ["r²SCAN+rVV10 finite-difference Γ-point phonons with their ground state, 2 runs (8 atoms): 2.0 min (120 k-points) and 13 min (480 k-points) on 16 vCPUs.", "r²SCAN DFPT permittivity and Born charges with their ground state (8 atoms, 120 k-points, 280-point k-mesh for the density and further k-points of its own for the field's response): 1.9 min on 16 vCPUs (AMD EPYC).", "r²SCAN+rVV10 single point with band energies, 2 runs (8 atoms, 120 k-points, bands at 197 k-points): 11 to 14 s each on 16 vCPUs (AMD EPYC).", "r²SCAN+rVV10 single point with band energies, 8 runs (8 atoms, 120 k-points): from 13 s (bands at 9 k-points) to 19 s (bands at 15 k-points) on 4 vCPUs (AMD EPYC), summing to 2.0 min.", "Together these used 4.7 vCPU-hours."]}}